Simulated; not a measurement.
{"material": "Hf0.5Zr0.5O2 with Ca on 3.12% of the cation sites and compensating vacancies on 1.56% of the O sites, as a (001) film at +1% biaxial strain", "wanted": "its permittivity, stiffness and piezoelectric constants", "series": ["Hf0.5Zr0.5O2 with 1 X on cation sites and 1 anion vacancy, in a cell of 32 formula units, as a (001) film at +1% strain: the element X changes", "Hf0.5Zr0.5O2 with 1 Ca on cation sites and 1 anion vacancy, in a cell of 32 formula units, as a (001) film: the strain changes", "Fluorite oxides with 1 Ca on cation sites and 1 anion vacancy, in a cell of 32 formula units, as a (001) film at +1% strain: the host changes"], "method": "Plane-wave PAW DFT in our DFT code, at 0 K, in a neutral periodic cell of 32 formula units, Zr16Hf15CaO63, with a smooth cutoff centred at 570 eV (510 in HSE06). Structures were searched with the learned potential PET-MAD, and relaxed on the forces of r²SCAN+rVV10. The cations are in one fixed quasi-random arrangement. Vacancies and guest anions are on the lowest sites that a search of each stress-free phase found. The search for the tetragonal phase leans against forms in which Hf and Zr lose their eighth bond, so such a form can lie lower. The film is a bulk cell with no surfaces, whose plane is held at this strain from the same composition's stress-free polar phase (positive is tensile). It can stretch and shear out of that plane. The other phases are clamped to that plane, each in the lowest of the orientations that fit it best. One that wasn't found may last in an orientation that fits less well. Values in r²SCAN, PBEsol and LDA are each relaxed again in that functional, on its own lattice. Gaps are between the last filled and the first empty level on four k-points that include Γ, after a search for lower electronic states, and HSE06's are on the r²SCAN+rVV10 structures. Optical permittivities and Born charges are by perturbation theory, on k-points that our DFT code refines. The ions' harmonic response, the stiffness and the Berry phases are by finite differences on the k-point (¼, ¼, ¼).", "definitions": "Permittivities are relative and at fixed strain, stiffnesses are at fixed field, and piezoelectric constants are the proper ones. All are those of one domain, with no part from moving walls, hopping defects or a change of phase. Axes 1, 2 and 3 are x, y and z, which lie along or near each cell's a, b and c. In the polar phase a is the long axis, and c points along the polarisation as counted from the fluorite structure. The tetragonal phase has a cell like the fluorite's, and its fourfold axis is that of its largest shift, which is usually a. d33f is along the normal of the film, with the plane across it clamped. A mean is a third of the trace. Stiffnesses are the slopes of the stress in the strained state, and C13 is that of σ3. The effective polar frequency is that at which one vibration with all the Born charges' strength would give the ions' part of the permittivity. The shifts are means along axis 3, for a field or a strain along it, and linearity is tested only there. Coordinations are Hoppe's effective ones.", "known_errors": ["Mean errors of r²SCAN+rVV10 against measurements at room temperature, with marks that were set beforehand: monoclinic and polar fluorites' static permittivity, 17% on 4 values (mark 25%); bulk yttria-stabilised zirconia's static permittivity, 21% on 4 values (mark 20%) and 44% on 1 change with doping, which misses; doped tetragonal and cubic films' static permittivity, 41% on 6 values (mark 25%), which misses; yttria-stabilised zirconia's optical permittivity, 9% on 1 value (mark 10%).", "For HfO2 and its alloys alone, the sizes were off by these amounts: static permittivity −31 to +145% (8 values).", "For ZrO2 and its alloys alone, the sizes were off by these amounts: static permittivity −11 to +27% (6 values); optical permittivity +9% (1 value).", "Laboratories differ by up to about half on these permittivities. Stiffnesses, piezoelectric constants, strained films and uncompensated vacancies weren't checked against measurements.", "Against denser k-meshes, in one or two doped cells, the semilocal permittivities, stiffnesses and e33 moved by 0.2% at most, and the shears' e by under 2%, but the one k-point splits tetragonal HfO2's two equal principal values by up to 6%.", "In 16 polar cells VASP, along our DFT code's patterns of shifts, differed on average by 2.9% in the ions' part of ε33, 3.7% in e33 and 0.6% in C33.", "In 3 doped hafnias, the standard deviation between two or three quasi-random arrangements was 0 to 2% in the monoclinic phase's mean static permittivity, 1 to 5% in the polar one's, 18 to 39% in the tetragonal one's and 7 to 43% in e33.", "In 5 doped zirconias, the standard deviation between two or three quasi-random arrangements was 0 to 1% in the monoclinic phase's mean static permittivity, 1 to 10% in the polar one's, 2 to 7% in the tetragonal one's and 3 to 32% in e33."], "phases": {"polar orthorhombic (Pca2₁)": {"mean_static_permittivity": {"r²SCAN+rVV10": 24.0, "r²SCAN": 24.9, "PBEsol": 25.4, "LDA": 23.7}, "static_permittivity_normal_to_the_film": {"r²SCAN+rVV10": 25.5, "r²SCAN": 26.4, "PBEsol": 26.3, "LDA": 24.6}, "static_permittivity_11_22_33": {"r²SCAN+rVV10": [20.7, 25.9, 25.5], "r²SCAN": [21.2, 27.1, 26.4], "PBEsol": [22.0, 27.9, 26.3], "LDA": [20.8, 25.8, 24.6]}, "mean_optical_permittivity": {"r²SCAN+rVV10": 4.83, "r²SCAN": 4.8, "PBEsol": 5.26, "LDA": 5.26}, "e33_C_per_m2": {"r²SCAN+rVV10": -1.67, "r²SCAN": -1.55, "PBEsol": -1.58, "LDA": -1.73}, "e31_C_per_m2": {"r²SCAN+rVV10": -1.86, "r²SCAN": -2.24, "PBEsol": -1.8, "LDA": -1.33}, "e32_C_per_m2": {"r²SCAN+rVV10": -1.7, "r²SCAN": -1.73, "PBEsol": -1.62, "LDA": -1.53}, "e15_C_per_m2": {"r²SCAN+rVV10": -0.33, "r²SCAN": -0.41, "PBEsol": -0.34, "LDA": -0.23}, "e24_C_per_m2": {"r²SCAN+rVV10": 0.57, "r²SCAN": 0.55, "PBEsol": 0.6, "LDA": 0.64}, "d33f_pm_per_V": {"r²SCAN+rVV10": -4.55, "r²SCAN": -4.2, "PBEsol": -4.48, "LDA": -4.75}, "C11_C22_C33_GPa": {"r²SCAN+rVV10": [331, 378, 367], "r²SCAN": [301, 375, 370], "PBEsol": [320, 363, 354], "LDA": [363, 383, 366]}, "C23_C13_C12_GPa": {"r²SCAN+rVV10": [119, 100, 120], "r²SCAN": [118, 89, 107], "PBEsol": [117, 101, 118], "LDA": [126, 120, 140]}, "C44_C55_C66_GPa": {"r²SCAN+rVV10": [85, 78, 111], "r²SCAN": [83, 71, 105], "PBEsol": [80, 73, 105], "LDA": [85, 83, 115]}, "gap_eV": {"r²SCAN+rVV10": 3.93, "r²SCAN": 4.01, "PBEsol": 3.54, "LDA": 3.5, "HSE06": 5.08}, "lattice_constants_A": {"r²SCAN+rVV10": [5.306, 5.095, 5.053], "r²SCAN": [5.322, 5.106, 5.068], "PBEsol": [5.297, 5.089, 5.044], "LDA": [5.251, 5.051, 5.0]}, "what_explains_them_in_r²SCAN+rVV10": {"angles_deg": [89.9, 90.1, 90.0], "volume_per_cation_site_A3": 34.15, "density_g_per_cm3": 7.879, "by_element": {"Ca": {"coordination": 6.0, "bond_A": 2.309, "bader_charge_e": 1.58, "mean_born_charge_e": 2.53, "shift_against_O_pm_per_MV_per_cm": 0.95, "shift_against_O_pm_per_percent_of_strain": -2.12}, "Hf": {"coordination": 6.6, "bond_A": 2.135, "bader_charge_e": 2.73, "mean_born_charge_e": 5.22, "shift_against_O_pm_per_MV_per_cm": 0.84, "shift_against_O_pm_per_percent_of_strain": -1.15}, "Zr": {"coordination": 6.6, "bond_A": 2.15, "bader_charge_e": 2.69, "mean_born_charge_e": 5.3, "shift_against_O_pm_per_MV_per_cm": 0.91, "shift_against_O_pm_per_percent_of_strain": -1.2}, "O": {"coordination": 3.4, "bond_A": 2.144, "bader_charge_e": -1.36, "mean_born_charge_e": -2.63}}, "mean_stress_in_the_plane_GPa": 4.4, "anions'_mean_polar_shift_A": 0.266, "vacancies'_and_guest_anions'_sites": [{"what": "anion vacancy", "bonded_sites": ["Ca", "Hf", "Zr"], "nearest_dopant_A": 2.0}], "effective_polar_frequency_per_cm": 294, "ions'_part_of_the_permittivity_33": {"linear": 20.7, "between fields of ±1 MV/cm": 20.7}, "with_the_ions_clamped": {"e33_C_per_m2": 0.58, "C33_GPa": 420}, "ions'_part_of_e33_C_per_m2": {"linear": -2.25, "between strains of ±0.5%": -2.25}}}, "tetragonal (P4₂/nmc)": {"not_found": "It relaxed to a structure nearer to the polar phase. It ended 0.09 Å rms from the pure polar phase, with 0 atoms over 0.7 Å from its sites, and 7% of the way to another variant of it."}, "monoclinic (P2₁/c)": {"orientation": "It has its long axis (when stress-free) along the film's normal and its twofold axis in the film's plane.", "mean_static_permittivity": {"r²SCAN+rVV10": 19.0, "r²SCAN": 19.5, "PBEsol": 20.0, "LDA": 18.8}, "static_permittivity_normal_to_the_film": {"r²SCAN+rVV10": 15.8, "r²SCAN": 16.4, "PBEsol": 16.6, "LDA": 15.5}, "static_permittivity's_principal_values": {"r²SCAN+rVV10": [15.5, 20.6, 20.9], "r²SCAN": [16.1, 21.1, 21.4], "PBEsol": [16.3, 21.7, 21.9], "LDA": [15.3, 20.2, 20.8]}, "mean_optical_permittivity": {"r²SCAN+rVV10": 4.7, "r²SCAN": 4.66, "PBEsol": 5.08, "LDA": 5.09}, "gap_eV": {"r²SCAN+rVV10": 4.22, "r²SCAN": 4.29, "PBEsol": 3.75, "LDA": 3.72, "HSE06": 5.35}, "lattice_constants_A": {"r²SCAN+rVV10": [5.306, 5.095, 5.241], "r²SCAN": [5.322, 5.106, 5.271], "PBEsol": [5.297, 5.089, 5.251], "LDA": [5.251, 5.051, 5.197]}, "what_explains_them_in_r²SCAN+rVV10": {"angles_deg": [99.0, 90.0, 90.0], "volume_per_cation_site_A3": 34.98, "density_g_per_cm3": 7.692, "by_element": {"Ca": {"coordination": 5.9, "bond_A": 2.282, "bader_charge_e": 1.57, "mean_born_charge_e": 2.53, "shift_against_O_pm_per_MV_per_cm": 0.47}, "Hf": {"coordination": 6.7, "bond_A": 2.131, "bader_charge_e": 2.72, "mean_born_charge_e": 5.15, "shift_against_O_pm_per_MV_per_cm": 0.44}, "Zr": {"coordination": 6.6, "bond_A": 2.145, "bader_charge_e": 2.68, "mean_born_charge_e": 5.22, "shift_against_O_pm_per_MV_per_cm": 0.47}, "O": {"coordination": 3.4, "bond_A": 2.141, "bader_charge_e": -1.35, "mean_born_charge_e": -2.59}}, "mean_stress_in_the_plane_GPa": 3.1, "vacancies'_and_guest_anions'_sites": [{"what": "anion vacancy", "bonded_sites": ["Ca", "Hf", "Zr"], "nearest_dopant_A": 2.1}], "effective_polar_frequency_per_cm": 336, "ions'_part_of_the_permittivity_33": {"linear": 11.4, "between fields of ±1 MV/cm": 11.4}}}}, "changes": {"from": "Hf0.5Zr0.5O2 with Ca on 3.12% of the cation sites and compensating vacancies on 1.56% of the O sites, as a (001) film at 0% biaxial strain", "the polar phase's static permittivity normal to the film": {"r²SCAN+rVV10": 0.8, "r²SCAN": 1.0, "PBEsol": 0.7, "LDA": 0.4, "methods_agree_on_the_sign": "yes"}, "the polar phase's e33, in C/m²": {"r²SCAN+rVV10": -0.29, "r²SCAN": -0.34, "PBEsol": -0.3, "LDA": -0.25, "methods_agree_on_the_sign": "yes"}, "the polar phase's d33 with its plane clamped, in pm/V": {"r²SCAN+rVV10": -0.96, "r²SCAN": -1.06, "PBEsol": -1.0, "LDA": -0.89, "methods_agree_on_the_sign": "yes"}, "the monoclinic phase's static permittivity normal to the film, with its long axis (when stress-free) along the film's normal and its twofold axis in the film's plane": {"r²SCAN+rVV10": 0.3, "r²SCAN": 0.5, "PBEsol": 0.4, "LDA": 0.3, "methods_agree_on_the_sign": "yes"}}, "r²SCAN+rVV10_structure_of_the_polar_phase": {"cell_A": [[10.611, 0.0, 0.0], [0.0, 10.191, 0.0], [-0.018, 0.025, 10.105]], "fractional_positions": {"Ca": "0.9878 0.9907 0.9948", "Hf": "0.9830 0.9906 0.5013; 0.0146 0.7588 0.2494; 0.9817 0.4959 0.5033; 0.0144 0.2583 0.7466; 0.7336 0.7592 0.5003; 0.7305 0.2560 0.5000; 0.5173 0.7573 0.7499; 0.5155 0.7586 0.2507; 0.4887 0.4952 0.9982; 0.4834 0.4925 0.4979; 0.5168 0.2582 0.7487; 0.2631 0.9884 0.2529; 0.2342 0.7573 0.0005; 0.2322 0.7583 0.5001; 0.2519 0.2625 0.9891", "Zr": "0.0140 0.7585 0.7520; 0.9855 0.4879 0.9977; 0.0089 0.2662 0.2683; 0.7672 0.9918 0.7495; 0.7672 0.9904 0.2491; 0.7372 0.7597 0.0021; 0.7641 0.4909 0.7511; 0.7643 0.4946 0.2487; 0.7337 0.2552 0.0008; 0.4839 0.9895 0.0006; 0.4829 0.9895 0.5017; 0.5145 0.2569 0.2506; 0.2623 0.9870 0.7549; 0.2653 0.4952 0.7458; 0.2646 0.4931 0.2463; 0.2357 0.2557 0.4988", "O": "0.8619 0.8512 0.8699; 0.8844 0.8555 0.6228; 0.8654 0.8573 0.3777; 0.8769 0.8431 0.1307; 0.9340 0.5867 0.8205; 0.8171 0.5923 0.5711; 0.9325 0.5909 0.3232; 0.8159 0.5848 0.0667; 0.8655 0.3528 0.8752; 0.8843 0.3569 0.6244; 0.8623 0.3577 0.3785; 0.8908 0.3546 0.1275; 0.9258 0.0954 0.8016; 0.8136 0.0879 0.5611; 0.9364 0.0893 0.3185; 0.8177 0.0988 0.0797; 0.6127 0.8924 0.8758; 0.6338 0.8901 0.6250; 0.6130 0.8908 0.3760; 0.6326 0.8941 0.1258; 0.6813 0.6572 0.8205; 0.5670 0.6572 0.5702; 0.6824 0.6595 0.3215; 0.5673 0.6582 0.0745; 0.6137 0.3932 0.8739; 0.6345 0.3911 0.6244; 0.6127 0.3928 0.3755; 0.6370 0.3915 0.1245; 0.6771 0.1570 0.8223; 0.5656 0.1570 0.5730; 0.6810 0.1587 0.3226; 0.5617 0.1578 0.0717; 0.3671 0.8539 0.8767; 0.3829 0.8548 0.6271; 0.3637 0.8542 0.3763; 0.3854 0.8569 0.1265; 0.4340 0.5922 0.8209; 0.3181 0.5916 0.5684; 0.4319 0.5899 0.3184; 0.3168 0.5865 0.0676; 0.3698 0.3593 0.8685; 0.3873 0.3559 0.6205; 0.3617 0.3577 0.3703; 0.3905 0.3584 0.1192; 0.4240 0.0972 0.8270; 0.3147 0.0904 0.5748; 0.4290 0.0903 0.3230; 0.3015 0.0909 0.0746; 0.1239 0.8810 0.8714; 0.1326 0.8939 0.6235; 0.1133 0.8917 0.3768; 0.1404 0.8821 0.1314; 0.1818 0.6524 0.8250; 0.0693 0.6571 0.5734; 0.1836 0.6572 0.3239; 0.0716 0.6466 0.0789; 0.1192 0.3894 0.8755; 0.1357 0.3909 0.6242; 0.1125 0.3983 0.3768; 0.1357 0.3554 0.1237; 0.1700 0.1499 0.8389; 0.0657 0.1604 0.5682; 0.1774 0.1562 0.3191"}}, "run_times": ["one phase's search with PET-MAD, and its r²SCAN+rVV10 relaxations in our DFT code, 3 runs (95 atoms): 472 to 673 s each on 4 vCPUs (AMD EPYC).", "one phase's search with PET-MAD, and its r²SCAN+rVV10 relaxations in our DFT code, 3 runs (95 atoms): 590 to 1,316 s each on 8 vCPUs (AMD EPYC).", "one phase's r²SCAN+rVV10 relaxations in our DFT code as a clamped film, with starts and steps from PET-MAD, 3 runs (95 atoms): 148 to 656 s each on 8 vCPUs (AMD EPYC).", "r²SCAN+rVV10 relaxations and responses to fields and strains, for 2 phases, in our DFT code (95 atoms): 1,800 s on 16 vCPUs (AMD EPYC).", "the phases relaxed again in r²SCAN, in our DFT code, with steps from PET-MAD (95 atoms): 208 s on 8 vCPUs (AMD EPYC).", "r²SCAN relaxations and responses to fields and strains, for 2 phases, in our DFT code (95 atoms): 1,438 s on 16 vCPUs (AMD EPYC).", "the phases relaxed again in PBEsol, in our DFT code, with steps from PET-MAD (95 atoms): 152 s on 8 vCPUs (AMD EPYC).", "PBEsol relaxations and responses to fields and strains, for 2 phases, in our DFT code (95 atoms): 1,211 s on 16 vCPUs (AMD EPYC).", "the phases relaxed again in LDA, in our DFT code, with steps from PET-MAD (95 atoms): 194 s on 8 vCPUs (AMD EPYC).", "LDA relaxations and responses to fields and strains, for 2 phases, in our DFT code (95 atoms): 751 s on 16 vCPUs (AMD EPYC).", "HSE06 single points in our DFT code, with a search for lower electronic states (95 atoms): 28 s on one H200."]}